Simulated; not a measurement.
{"formula": "Ti5CoGa4", "space_group": "P4/mmm", "property": "orbital make-up of the electronic states", "method": {"name": "r²SCAN, with Löwdin's projections of the states", "program": "our DFT code", "known_error": "In our tests on 61 crystals, our DFT code and VASP agreed within 0.05 eV on a centre and 1 point on a share nine times in ten, but another choice of orbitals often changes a share by 10 to 60% of itself, and typically moves a centre by 0.1 eV, or by 0.3 for an early metal's d and 0.7 for a metal's p."}, "notes": ["Our DFT code projects the states on free atoms' orbitals, made orthogonal by Löwdin's method, and our own script averages over energy, so counts and shares are approximate.", "A shell's centre is the mean energy of the middle 80% of its filled states, over all its element's atoms, and its marks are the means around their 10% and 90% points. Its count includes its share of the bonds, so a formally empty shell has one too.", "Energies are from the Fermi level, and states are counted down to −12 eV, or −17 for Ti 3d, Ga 4s and Ga 4p. A shell may have gaps between its marks, so its centre is a mean and needn't be a level. Weight in a distant band can pull a mark far out, and the centre too.", "Densities of states are of both spins, and are converged to about 5%, except beside narrow peaks and in dips. Those at the Fermi level are averaged over about 0.1 eV, so beside a steep edge they take in its tail.", "The rest of the states lies in shells that aren't named, such as most elements' outer s, or in no orbital, as between the atoms. Most metals' empty p shells aren't projected on, so their neighbours' counts and shares take in part of that weight.", "The remaining notes are on the crystal's structure and ground state.", "r²SCAN puts the magnetic metals Cr, Fe and Co too low in energy beside many of their compounds, so one that has been made can seem unstable, most of all where that element is among its competing phases.", "r²SCAN can give a metal moments that are too large, or that the real one lacks, and can choose the wrong order."], "caution": "The crystal's structure or ground state is in some doubt; see the notes after the results.", "values": {"filled_shells": {"Ti 3d": {"electrons_per_atom": 3.0, "centre_eV": -1.61, "lower_mark_eV": -4.4, "upper_mark_eV": -0.2}, "Co 3d": {"electrons_per_atom": 7.8, "centre_eV": -2.32, "lower_mark_eV": -3.6, "upper_mark_eV": -1.0}, "Ga 4s": {"electrons_per_atom": 1.1, "centre_eV": -6.97, "lower_mark_eV": -9.6, "upper_mark_eV": -3.4}, "Ga 4p": {"electrons_per_atom": 2.4, "centre_eV": -3.21, "lower_mark_eV": -7.6, "upper_mark_eV": -1.0}}, "states_at_the_fermi_level_per_eV_per_atom": 0.62, "mean_states_per_eV_per_atom_in_ranges_from_the_fermi_level": {"−1.5 to 0 eV": 0.76, "−0.3 to 0 eV": 0.8, "0 to 0.3 eV": 0.58, "0 to 1.5 eV": 0.72}, "shares_at_the_fermi_level_percent": {"Ti 3d": 80, "Ga 4p": 7, "Co 3d": 5, "Ga 4s": 1, "the rest": 6}, "states_at_the_fermi_level_per_eV_per_atom_of_its_element": {"Ti 3d": 0.99, "Co 3d": 0.32, "Ga 4s": 0.013, "Ga 4p": 0.11}}, "structure": {"cell": {"a": 2.819, "c": 18.915}, "sites": [["Ti", "1a", 0, 0, 0], ["Ti", "2g", 0, 0, 0.2077], ["Ti", "2g", 0, 0, 0.415], ["Co", "1d", 0.5, 0.5, 0.5], ["Ga", "2h", 0.5, 0.5, 0.1038], ["Ga", "2h", 0.5, 0.5, 0.3105]], "relaxed_in": "r²SCAN", "starting_structure": "a calculated one from the Alexandria database"}, "ground_state": {"method": "r²SCAN", "program": "our DFT code", "energy_above_hull_meV_per_atom": 49, "magnetic_order": "antiferromagnetic", "kind_of_order_is_decided_in_this_method": false}, "notes_on_the_results": {"notes": ["Within 1.5 eV of the Fermi level the density of states, per eV and atom and averaged over about 0.1 eV, is highest (1.03) at the upper end of that range. Within 1.5 eV of the Fermi level it is lowest (0.51) at +0.35 eV.", "The remaining notes are on the crystal's structure and ground state.", "The magnetic order is undecided, since the lowest states are too close to rank with confidence."]}, "run_times": {"this_property": ["Our DFT code, r²SCAN single point with density of states, 2 runs (20 atoms, 1,587-point k-mesh for the density of states, spin-polarised): 1.7 min (507 k-points) and 2.8 min (1,083 k-points) on 16 vCPUs (AMD EPYC)."]}}